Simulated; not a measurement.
{"formula": "AgBiS2", "space_group": "R-3m", "property": "dielectric response", "method": {"name": "r²SCAN perturbation theory, at 0 K", "program": "dft", "known_error": "In our tests of r²SCAN on salts of Pb or Bi, without spin–orbit coupling, the static permittivity was typically 17% from the measured one and up to 68% (12 crystals), and the electronic permittivity was typically 26% too low where it was over 10 (6 crystals)."}, "notes": ["The indices and the reflectance, at normal incidence, hold well below the gap and above the vibrations, and the polarisability is by Clausius and Mossotti's relation. A single permittivity is a mean over directions, and the single index and the reflectance follow from the mean electronic permittivity. The principal indices are listed lowest first, and the birefringence is their spread.", "Tensors have x along a and y in the plane of a and b, and a Born tensor is that of the atom at its site's listed position, with a row for each direction of the field.", "The listed frequencies are harmonic, at Γ and transverse, with each degenerate set given once. Stability away from Γ wasn't calculated.", "The remaining notes are on the crystal's structure and ground state.", "A measured crystal that otherwise matches it is reported with a distortion to a lower symmetry, which the calculated one lacks.", "r²SCAN puts Cu's and Ag's filled d levels too high, so such a compound's gap is typically 0.6 to 1.1 eV too narrow, and can close.", "With spin–orbit coupling a gap in r²SCAN is usually too narrow, so it needn't be nearer the real one than the gap without."], "caution": "Some of these results are doubtful; see the notes after them.", "structure": {"cell": {"a": 4.027, "c": 19.01}, "sites": [["Ag", "3a", 0, 0, 0], ["Bi", "3b", 0, 0, 0.5], ["S", "6c", 0, 0, 0.2525]], "relaxed_in": "r²SCAN", "starting_structure": "a calculated one from the Materials Project"}, "values": {"static_permittivity": 88.3, "electronic_permittivity": 14.6, "ionic_permittivity": 73.7, "refractive_index": 3.83, "principal_refractive_indices": [3.504, 3.978, 3.978], "birefringence": 0.474, "reflectance_below_the_gap": 0.343, "electronic_polarisability_Å3_per_formula_unit": 17.4, "static_permittivity_tensor": [[116, 0, 0], [0, 116, 0], [0, 0, 33.5]], "electronic_permittivity_tensor": [[15.8, 0, 0], [0, 15.8, 0], [0, 0, 12.3]], "born_charges_e": [{"site": "Ag", "mean": 1.86, "tensor": [[1.69, 0, 0], [0, 1.69, 0], [0, 0, 2.22]]}, {"site": "Bi", "mean": 5.35, "tensor": [[6.47, 0, 0], [0, 6.47, 0], [0, 0, 3.11]]}, {"site": "S", "mean": -3.61, "tensor": [[-4.08, 0, 0], [0, -4.08, 0], [0, 0, -2.66]]}], "infrared_active_frequencies_cm-1": [61, 70, 85, 186], "permittivity_that_each_adds": [4.42, 4.94, 62.2, 2.15], "other_optical_frequencies_cm-1": [197, 253], "highest_polar_longitudinal_frequency_cm-1": 235}, "ground_state": {"method": "r²SCAN", "program": "dft", "energy_above_hull_meV_per_atom": 10, "magnetic_order": "none"}, "notes_on_the_results": {"notes": ["Of the 73.7 that the ions add to the mean permittivity, 62.2 comes from the vibration at 85 cm⁻¹ (kinetic energy 83% S). The lowest vibration that adds 0.1 or more is at 61 cm⁻¹ (63% Ag and 37% Bi), and adds 4.42. The polar vibrations' mean frequency, weighted by what each adds and taken over inverse squares, is 82 cm⁻¹.", "The lowest optical vibration's kinetic energy is 63% Ag and 37% Bi, and the highest one's 100% S.", "Spin–orbit coupling more than halves the gap in r²SCAN, so these values, which leave it out, may be far off.", "With so narrow a gap the electronic permittivity can be far off.", "The structure's symmetry forbids piezoelectricity.", "The remaining notes are on the crystal's structure and ground state.", "The crystal lies 10 meV per atom above another structure of this formula, one from our own calculations in space group P3_121."]}, "run_times": {"this_property": ["r²SCAN DFPT Γ-point phonons, permittivity and Born charges with their ground state (4 atoms, 196 k-points, 12×12×12 k-mesh for the density and further k-points of its own for the field's response): 50 s on 4 vCPUs (AMD EPYC).", "r²SCAN DFPT Γ-point phonons with their ground state (4 atoms, 864 k-points): 15 s on 16 vCPUs (AMD EPYC).", "Together these used 7.3 vCPU-minutes."]}}